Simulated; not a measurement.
{"series": "Mo on Ti's site in different crystals", "what_changes": "the host, in order of its band gap", "about": "These values are gathered from the members' own records, and the series may have further members that aren't given here. A pair of members is compared in the methods that have both. The methods disagree on it if two put it in opposite orders, each by more than any stated margin, and it's otherwise too close to tell if one is within that margin. Signs are counted likewise. A percentage is null where the mean size is within the margin. Agreement between methods doesn't show that they're right.", "quantities": [{"quantity": "the donor level, at which it stops being positive, in eV below the conduction-band bottom", "methods_and_checks": ["Each member is one guest atom in a supercell at one k-point, corrected for the cell's size, and usually by a larger cell in r²SCAN, which in narrow gaps has four. With VASP its structures were searched for in PBEsol and relaxed in r²SCAN, with rVV10 where that is named. The hybrids HSE06 and DD-RSH-CAM, in our DFT code, start mainly from those and from each other's, and r²SCAN's levels are set against HSE06's band edges, so the three aren't independent. Spin–orbit coupling is left out. Where an element has several sites, members may be on different ones. A value that isn't settled is left out, and the members' own records have further doubts. On 104 measured levels r²SCAN was 14% of the gap off on average, which passed our mark. It missed on 3d metals on a site and in Ge. On 105 measured levels HSE06 was 13% of the gap off on average, which passed our mark. It missed on 3d metals on a site, on interstitials and in Ge. On 98 measured levels DD-RSH-CAM was 16% of the gap off on average, which passed our mark. It missed on 3d metals on a site, on interstitials, in Ge, on single acceptors, on interstitial hydrogen and on 3d metals. The tests of the method as it's run here weren't blind: the calculation, and our rules for which values count, were refined after results on those cases had been seen, though nothing was fitted to them. In earlier blind tests against measurement, all three passed our mark on hydrogen and missed it on single donors, and r²SCAN passed it on 3d metals and missed it on single acceptors. A level in the gap is never negative, so the tally of signs says nothing here."], "members": [{"member": "PbTiO3 (P4mm)", "r²SCAN": 0.67, "HSE06": 0.71, "DD-RSH-CAM": 1.35}, {"member": "TiO2 (P4_2/mnm)", "r²SCAN": 0.87, "HSE06": 0.89, "DD-RSH-CAM": 1.42}, {"member": "BaTiO3 (P4mm)", "note": "It is (+1/−1) in each method. It rests on a trapped carrier's orbital in r²SCAN. The host is probably unstable at 0 K.", "r²SCAN": 0.55, "HSE06": 0.66, "DD-RSH-CAM": 1.29}, {"member": "SrTiO3 (Pm-3m)", "note": "It isn't settled in r²SCAN. The host is probably unstable at 0 K.", "HSE06": 0.62, "DD-RSH-CAM": 1.23}, {"member": "TiO2 (I4_1/amd)", "note": "It isn't settled in r²SCAN.", "HSE06": 0.49, "DD-RSH-CAM": 1.14}, {"member": "BaTiO3 (R3m)", "r²SCAN": 1.07, "HSE06": 1.28, "DD-RSH-CAM": 1.95}, {"member": "Pb2ZrTiO6 (R3m)", "r²SCAN": 1.25, "HSE06": 1.39, "DD-RSH-CAM": 1.83}], "agreement": {"margin": 0.05, "all methods": {"on_each_member's_sign": {"agree": 7, "disagree": 0}, "on_each_pair's_order": {"agree": 18, "disagree": 1, "too_close_to_tell": 2}}, "DD-RSH-CAM against HSE06": {"on_each_member's_sign": {"agree": 7, "disagree": 0}, "on_each_pair's_order": {"agree": 18, "disagree": 1, "too_close_to_tell": 2}, "mean_difference": 0.596, "mean_absolute_difference_as_percent_of_the_mean_size": 69.0, "mean_absolute_difference_in_changes_between_members_as_percent_of_their_mean_size": 22.6}, "r²SCAN against HSE06": {"on_each_member's_sign": {"agree": 5, "disagree": 0}, "on_each_pair's_order": {"agree": 9, "disagree": 0, "too_close_to_tell": 1}, "mean_difference": -0.104, "mean_absolute_difference_as_percent_of_the_mean_size": 10.5, "mean_absolute_difference_in_changes_between_members_as_percent_of_their_mean_size": 23.6}}}, {"quantity": "the acceptor level, at which it turns negative, in eV above the valence-band top", "methods_and_checks": ["Each member is one guest atom in a supercell at one k-point, corrected for the cell's size, and usually by a larger cell in r²SCAN, which in narrow gaps has four. With VASP its structures were searched for in PBEsol and relaxed in r²SCAN, with rVV10 where that is named. The hybrids HSE06 and DD-RSH-CAM, in our DFT code, start mainly from those and from each other's, and r²SCAN's levels are set against HSE06's band edges, so the three aren't independent. Spin–orbit coupling is left out. Where an element has several sites, members may be on different ones. A value that isn't settled is left out, and the members' own records have further doubts. On 104 measured levels r²SCAN was 14% of the gap off on average, which passed our mark. It missed on 3d metals on a site and in Ge. On 105 measured levels HSE06 was 13% of the gap off on average, which passed our mark. It missed on 3d metals on a site, on interstitials and in Ge. On 98 measured levels DD-RSH-CAM was 16% of the gap off on average, which passed our mark. It missed on 3d metals on a site, on interstitials, in Ge, on single acceptors, on interstitial hydrogen and on 3d metals. The tests of the method as it's run here weren't blind: the calculation, and our rules for which values count, were refined after results on those cases had been seen, though nothing was fitted to them. In earlier blind tests against measurement, all three passed our mark on hydrogen and missed it on single donors, and r²SCAN passed it on 3d metals and missed it on single acceptors. A level in the gap is never negative, so the tally of signs says nothing here."], "members": [{"member": "PbTiO3 (P4mm)", "note": "None is counted, though there may be one, in each method."}, {"member": "TiO2 (P4_2/mnm)", "r²SCAN": 2.65, "HSE06": 2.78, "DD-RSH-CAM": 3.0}, {"member": "BaTiO3 (P4mm)", "note": "It is (+1/−1) in each method. It rests on a trapped carrier's orbital in r²SCAN. The host is probably unstable at 0 K.", "r²SCAN": 2.75, "HSE06": 2.69, "DD-RSH-CAM": 3.02}, {"member": "SrTiO3 (Pm-3m)", "note": "The host is probably unstable at 0 K.", "r²SCAN": 2.86, "HSE06": 2.88, "DD-RSH-CAM": 3.26}, {"member": "TiO2 (I4_1/amd)", "note": "None is counted, though there may be one, in each method."}, {"member": "BaTiO3 (R3m)", "r²SCAN": 2.95, "HSE06": 2.95, "DD-RSH-CAM": 3.32}, {"member": "Pb2ZrTiO6 (R3m)", "r²SCAN": 2.81, "HSE06": 2.69, "DD-RSH-CAM": 2.73}], "agreement": {"margin": 0.05, "all methods": {"on_each_member's_sign": {"agree": 5, "disagree": 0}, "on_each_pair's_order": {"agree": 6, "disagree": 3, "too_close_to_tell": 1}}, "HSE06 against r²SCAN": {"on_each_member's_sign": {"agree": 5, "disagree": 0}, "on_each_pair's_order": {"agree": 6, "disagree": 2, "too_close_to_tell": 2}, "mean_difference": -0.006, "mean_absolute_difference_as_percent_of_the_mean_size": 2.4, "mean_absolute_difference_in_changes_between_members_as_percent_of_their_mean_size": 81.7}, "DD-RSH-CAM against r²SCAN": {"on_each_member's_sign": {"agree": 5, "disagree": 0}, "on_each_pair's_order": {"agree": 6, "disagree": 2, "too_close_to_tell": 2}, "mean_difference": 0.262, "mean_absolute_difference_as_percent_of_the_mean_size": 10.5, "mean_absolute_difference_in_changes_between_members_as_percent_of_their_mean_size": 149.3}}}, {"quantity": "formation energy from the elements at 0 K, with the Fermi level in mid-gap, in eV", "methods_and_checks": ["The guest comes from its element at 0 K, and any atom that it replaces returns to its own, so no compound limits their chemical potentials. The Fermi level is in the middle of HSE06's gap, and each method has its own lowest charge there. The elements have r²SCAN's structures and magnetic orders in each method, but for weak moments and moves worth under 0.05 eV, and any change that r²SCAN found in a larger supercell is added in each. Unless it's noted otherwise, the r²SCAN and rev-vdW-DF2 values are VASP's, shifted by our DFT code's difference from it on single points in r²SCAN. The HSE06 value comes from the same code and supercells as its levels, with no dispersion forces. The rev-vdW-DF2 value comes from single points in VASP on r²SCAN's structures and spins, at each charge within 0.5 eV of the lowest in r²SCAN. HSE06's and rev-vdW-DF2's formation energies haven't been checked against measurements."], "members": [{"member": "PbTiO3 (P4mm)", "note": "The charge in mid-gap is +2 in r²SCAN, +1 in HSE06, +2 in rev-vdW-DF2. HSE06's value rests on elemental Mo and Ti, and a hybrid is poorly suited to a metal with partly filled d bands.", "r²SCAN": 3.65, "HSE06": 3.91, "rev-vdW-DF2": 3.57}, {"member": "TiO2 (P4_2/mnm)", "note": "HSE06's value rests on elemental Mo and Ti, and a hybrid is poorly suited to a metal with partly filled d bands.", "r²SCAN": 2.69, "HSE06": 2.85, "rev-vdW-DF2": 2.54}, {"member": "BaTiO3 (P4mm)", "note": "HSE06's value rests on elemental Mo and Ti, and a hybrid is poorly suited to a metal with partly filled d bands. The host is probably unstable at 0 K.", "r²SCAN": 2.01, "HSE06": 2.36, "rev-vdW-DF2": 1.94}, {"member": "SrTiO3 (Pm-3m)", "note": "HSE06's value rests on elemental Mo and Ti, and a hybrid is poorly suited to a metal with partly filled d bands. The host is probably unstable at 0 K.", "r²SCAN": 2.06, "HSE06": 2.3, "rev-vdW-DF2": 1.95}, {"member": "TiO2 (I4_1/amd)", "note": "HSE06's value rests on elemental Mo and Ti, and a hybrid is poorly suited to a metal with partly filled d bands.", "r²SCAN": 2.05, "HSE06": 2.16, "rev-vdW-DF2": 1.92}, {"member": "BaTiO3 (R3m)", "note": "HSE06's value rests on elemental Mo and Ti, and a hybrid is poorly suited to a metal with partly filled d bands.", "r²SCAN": 2.32, "HSE06": 2.85, "rev-vdW-DF2": 2.24}, {"member": "Pb2ZrTiO6 (R3m)", "note": "HSE06's value rests on elemental Mo and Ti, and a hybrid is poorly suited to a metal with partly filled d bands.", "r²SCAN": 3.27, "HSE06": 3.58, "rev-vdW-DF2": 3.18}], "agreement": {"margin": 0.1, "all methods": {"on_each_member's_sign": {"agree": 7, "disagree": 0}, "on_each_pair's_order": {"agree": 17, "disagree": 0, "too_close_to_tell": 4}}, "HSE06 against r²SCAN": {"on_each_member's_sign": {"agree": 7, "disagree": 0}, "on_each_pair's_order": {"agree": 17, "disagree": 0, "too_close_to_tell": 4}, "mean_difference": 0.28, "mean_absolute_difference_as_percent_of_the_mean_size": 10.9, "mean_absolute_difference_in_changes_between_members_as_percent_of_their_mean_size": 21.4}, "rev-vdW-DF2 against r²SCAN": {"on_each_member's_sign": {"agree": 7, "disagree": 0}, "on_each_pair's_order": {"agree": 18, "disagree": 0, "too_close_to_tell": 3}, "mean_difference": -0.101, "mean_absolute_difference_as_percent_of_the_mean_size": 3.9, "mean_absolute_difference_in_changes_between_members_as_percent_of_their_mean_size": 4.6}}}]}